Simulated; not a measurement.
{"formula": "BaSc2As2", "space_group": "I4/mmm", "property": "altermagnetism and spin splitting", "method": {"name": "r²SCAN+rVV10", "program": "dft", "known_error": "Its classing of a given order agreed with a second analysis for all 137 antiferromagnets in our tests, so it is as sure as the calculated order and structure."}, "notes": ["The remaining notes are on the crystal's structure and ground state.", "r²SCAN+rVV10 can give a metal moments that are too large, or that the real one lacks, and can choose the wrong order."], "values": {"is_altermagnet": false, "largest_spin_moment_within_a_sphere_μB": 0.42}, "structure": {"cell": {"a": 4.41, "c": 13.724}, "sites": [["Ba", "2a", 0, 0, 0], ["Sc", "4d", 0, 0.5, 0.25], ["As", "4e", 0, 0, 0.3659]], "relaxed_in": "r²SCAN+rVV10", "starting_structure": "a calculated one from the Alexandria database"}, "ground_state": {"method": "r²SCAN+rVV10", "program": "dft", "energy_above_hull_meV_per_atom": 70, "magnetic_order": "antiferromagnetic"}, "notes_on_the_results": {"notes": ["In the calculated order, spins are parallel out to 6.24 Å, and opposed in all of the Sc–Sc pairs at 6.86 Å and in none at 6.97 Å. The real crystal's pattern can be another.", "It isn't an altermagnet, since a translation takes one spin's atoms to the other's, which makes the two spins' bands the same at every k-point. None of the orders that were searched is one."]}}